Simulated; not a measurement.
{"formula": "Ti4CoGa", "space_group": "P4/mcc", "property": "orbital make-up of the electronic states", "method": {"name": "r²SCAN, with Löwdin's projections of the states", "program": "our DFT code", "known_error": "In our tests on 61 crystals, our DFT code and VASP agreed within 0.05 eV on a centre and 1 point on a share nine times in ten, but another choice of orbitals often changes a share by 10 to 60% of itself, and typically moves a centre by 0.1 eV, or by 0.3 for an early metal's d and 0.7 for a metal's p."}, "notes": ["Our DFT code projects the states on free atoms' orbitals, made orthogonal by Löwdin's method, and our own script averages over energy, so counts and shares are approximate.", "A shell's centre is the mean energy of the middle 80% of its filled states, over all its element's atoms, and its marks are the means around their 10% and 90% points. Its count includes its share of the bonds, so a formally empty shell has one too.", "Energies are from the Fermi level, and states are counted down to −12 eV, or −17 for Ti 3d, Ga 4s and Ga 4p. A shell may have gaps between its marks, so its centre is a mean and needn't be a level. Weight in a distant band can pull a mark far out, and the centre too.", "Densities of states are of both spins, and are converged to about 5%, except beside narrow peaks and in dips. Those at the Fermi level are averaged over about 0.1 eV, so beside a steep edge they take in its tail.", "The rest of the states lies in shells that aren't named, such as most elements' outer s, or in no orbital, as between the atoms. Most metals' empty p shells aren't projected on, so their neighbours' counts and shares take in part of that weight.", "The remaining notes are on the crystal's structure and ground state.", "r²SCAN puts the magnetic metals Cr, Fe and Co too low in energy beside many of their compounds, so one that has been made can seem unstable, most of all where that element is among its competing phases."], "caution": "The crystal's structure or ground state is in some doubt; see the notes after the results.", "values": {"filled_shells": {"Ti 3d": {"electrons_per_atom": 2.9, "centre_eV": -1.28, "lower_mark_eV": -3.3, "upper_mark_eV": -0.2}, "Co 3d": {"electrons_per_atom": 7.9, "centre_eV": -2.32, "lower_mark_eV": -3.2, "upper_mark_eV": -1.1}, "Ga 4s": {"electrons_per_atom": 1.1, "centre_eV": -6.67, "lower_mark_eV": -8.9, "upper_mark_eV": -2.5}, "Ga 4p": {"electrons_per_atom": 2.7, "centre_eV": -2.59, "lower_mark_eV": -6.3, "upper_mark_eV": -0.6}}, "states_at_the_fermi_level_per_eV_per_atom": 1.17, "mean_states_per_eV_per_atom_in_ranges_from_the_fermi_level": {"−1.5 to 0 eV": 1.21, "−0.3 to 0 eV": 1.24, "0 to 0.3 eV": 1.17, "0 to 1.5 eV": 1.04}, "shares_at_the_fermi_level_percent": {"Ti 3d": 76, "Co 3d": 9, "Ga 4p": 5, "the rest": 9}, "states_at_the_fermi_level_per_eV_per_atom_of_its_element": {"Ti 3d": 1.34, "Co 3d": 0.65, "Ga 4s": 0.024, "Ga 4p": 0.33}}, "structure": {"cell": {"a": 6.086, "c": 5.097}, "sites": [["Ti", "8m", 0.1449, 0.3239, 0], ["Co", "2a", 0, 0, 0.25], ["Ga", "2c", 0.5, 0.5, 0.25]], "relaxed_in": "r²SCAN", "starting_structure": "a calculated one from the Alexandria database"}, "ground_state": {"method": "r²SCAN", "program": "our DFT code", "energy_above_hull_meV_per_atom": 108, "magnetic_order": "ferrimagnetic", "kind_of_order_is_decided_in_this_method": false}, "notes_on_the_results": {"notes": ["Within 1.5 eV of the Fermi level the density of states, per eV and atom and averaged over about 0.1 eV, is highest (1.58) at −0.50 eV. Within 1.5 eV of the Fermi level it is lowest (0.79) at +0.70 eV.", "The remaining notes are on the crystal's structure and ground state.", "The magnetic order is undecided, since the lowest states are too close to rank with confidence. DFT often gives a metal weak moments that the real one lacks, so this one's may not be real.", "In its magnetic order, a distortion shifts atoms by up to 0.02 Å, which is averaged out in the structure that is given."]}, "run_times": {"this_property": ["Our DFT code, r²SCAN single point with density of states (24 atoms, 144 k-points, 847-point k-mesh for the density of states, spin-polarised): 5.2 min on 16 vCPUs (Intel Xeon)."]}}